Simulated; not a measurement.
{"formula": "Ta3Mn2", "space_group": "P4/mmm", "property": "Bader charges", "method": {"name": "r²SCAN, with Bader's analysis of the density", "program": "our DFT code", "known_error": "In our tests on over 100 crystals, our DFT code's and VASP's mean charges of an element differed by 0.01 e in the median, and by about 0.3 e at most, in perchlorates, where our DFT code's match a calculation with all the electrons."}, "notes": ["Sites are numbered by element in the order of the structure's list, and are given only where an element's atoms differ by 0.05 e or more.", "A Bader charge is not an oxidation state: in a salt it's usually smaller, and in an alloy it also counts how the atoms share the space.", "Our own script averages the atoms' charges, and gives any maximum of the density on a bond between two like atoms of a non-metal or metalloid to those atoms.", "Electrons between the atoms, as in an electride, count as an atom's unless the density has a maximum there.", "The values leave out spin–orbit coupling."], "structure": {"cell": {"a": 3.068, "c": 15.88}, "sites": [["Ta", "1a", 0, 0, 0], ["Ta", "1d", 0.5, 0.5, 0.5], ["Ta", "2g", 0, 0, 0.1907], ["Ta", "2g", 0, 0, 0.3817], ["Mn", "2h", 0.5, 0.5, 0.0957], ["Mn", "2h", 0.5, 0.5, 0.2872]], "relaxed_in": "r²SCAN", "starting_structure": "a calculated one, made by putting other elements into a structure from the Materials Project or the Crystallography Open Database and relaxing it with the learned potential PET-OMat"}, "values": {"mean_charges_e": {"Ta": 0.49, "Mn": -0.74}, "charges_of_unlike_sites_e": {"Ta1": 0.74, "Ta2": 0.02, "Ta3": 0.73, "Ta4": 0.37}, "mean_basin_volumes_Å3": {"Ta": 15.6, "Mn": 13.9}}, "ground_state": {"method": "r²SCAN", "program": "our DFT code", "energy_above_hull_meV_per_atom": 24, "magnetic_order": "none"}, "run_times": {"this_property": ["Our DFT code, r²SCAN single point with Bader charges (10 atoms, 576 k-points): 60 s on 4 vCPUs (AMD EPYC)."]}}